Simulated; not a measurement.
{"formula": "ZrTa2Mn3", "space_group": "P4/mmm", "property": "Bader charges", "method": {"name": "r²SCAN, with Bader's analysis of the density", "program": "our DFT code", "known_error": "In our tests on over 100 crystals, our DFT code's and VASP's mean charges of an element differed by 0.01 e in the median, and by about 0.3 e at most, in perchlorates, where our DFT code's match a calculation with all the electrons."}, "notes": ["Sites are numbered by element in the order of the structure's list, and are given only where an element's atoms differ by 0.05 e or more.", "A Bader charge is not an oxidation state: in a salt it's usually smaller, and in an alloy it also counts how the atoms share the space.", "Our own script averages the atoms' charges, and gives any maximum of the density on a bond between two like atoms of a non-metal or metalloid to those atoms.", "Electrons between the atoms, as in an electride, count as an atom's unless the density has a maximum there.", "The values leave out spin–orbit coupling."], "caution": "The crystal's structure or ground state is in some doubt; see the notes after the results.", "values": {"mean_charges_e": {"Zr": 1.18, "Ta": 0.69, "Mn": -0.86}, "charges_of_unlike_sites_e": {"Mn1": -0.69, "Mn2": -0.94}, "mean_basin_volumes_Å3": {"Zr": 13.8, "Ta": 14.9, "Mn": 14.9}}, "structure": {"cell": {"a": 3.079, "c": 9.31}, "sites": [["Zr", "1a", 0, 0, 0], ["Ta", "2g", 0, 0, 0.336], ["Mn", "1d", 0.5, 0.5, 0.5], ["Mn", "2h", 0.5, 0.5, 0.1796]], "relaxed_in": "r²SCAN", "starting_structure": "a calculated one from the Alexandria database"}, "ground_state": {"method": "r²SCAN", "program": "our DFT code", "energy_above_hull_meV_per_atom": 102, "magnetic_order": "ferromagnetic", "kind_of_order_is_decided_in_this_method": false}, "notes_on_the_results": {"notes": ["The remaining notes are on the crystal's structure and ground state.", "The magnetic order is undecided, since the lowest states are too close to rank with confidence. DFT often gives a metal weak moments that the real one lacks, so this one's may not be real."]}, "run_times": {"this_property": ["Our DFT code, r²SCAN single point with Bader charges (6 atoms, 1,024 k-points, spin-polarised): 89 s on 4 vCPUs (AMD EPYC)."]}}